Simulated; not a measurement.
{"material": "amorphous SiO₂/largely crystalline HfO₂ with an oxide layer of 75% W and 25% Ce", "family": "dipole layers between amorphous silica and largely crystalline hafnia", "design": {"dopant": "W", "codopant": "Ce", "share": 25}, "added_cations_1e14_per_cm2": {"Ce": 1.81, "W": 5.44}, "method": "Learned potentials made this structure. NEP89 quenched the two films, and PET-MAD relaxed them, and then, with every mass set to 25 u, melted the middle of the stack at 5000 K, held it at 3200 K for 4.5 ps, cooled it to 1400 K in 9 ps and then to 100 K, and relaxed it. r²SCAN at 500 eV (PAW, Γ point, dipole correction) then relaxed it for up to 12 steps, towards 0.12 eV/Å. Atoms tagged 0 stayed where the potentials put them, and those tagged 2 moved as one body. The undoped stacks' and crystalline oxides' values were calculated beforehand in the DFT code, with the same PAW files. A threshold shift is the vacuum step of a blank, which is the same stack with a layer of HfO₂, less this stack's.", "check_against_measurements": "This method missed its check: for six elements, differences between mean shifts were 0.32 V off, where 0.25 was allowed and predicting no change gives 0.44. That supports a large change's direction, and not its size. The other quantities are unchecked. No measured shift was compared for Ce. No measured shift was compared for W.", "limits": "There is no silicon channel, gate metal or fixed charge, and the layer was put at the interface by hand. The potentials have no explicit long-range electrostatics. PET-MAD's energies favour large dipoles more than r²SCAN's do, so it probably exaggerates differences between layers. The slab's free faces can set its gap. The melt's height is fixed by an assumed volume for each oxide, which the added thickness mostly repeats.", "note": "This is one small glass. Its step scatters from glass to glass by 0.6 to 1.2 V, depending on the layer, so only the mean of many is a prediction. A state's shares are as the DFT code divides it among the atoms, and another division would give other shares.", "zero_of_the_shifts": "The blank only adds HfO₂ to HfO₂, which should shift nothing, yet its vacuum step lies 0.26 ± 0.05 V from that of the stack with no layer, for an unknown cause. So the zero of these shifts is unsure by about that much, and those from the blank were mostly more negative than the measured ones.", "threshold_shift_of_all_cells_V": {"mean": -0.38, "standard_error": 0.066, "cells": 123, "mean_from_the_stack_with_no_layer": -0.108}, "r2SCAN": {"vacuum_step_hafnia_less_silica_eV": -2.316, "slab_gap_eV": 2.343, "highest_filled_state_shares": {"Si": 0.02, "O": 0.82, "Hf": 0.01, "W": 0.0, "Ce": 0.15}, "lowest_empty_state_shares": {"Si": 0.0, "O": 0.04, "Hf": 0.0, "W": 0.01, "Ce": 0.94}, "threshold_shift_V": 0.234, "largest_force_left_eV_per_angstrom": 0.084, "dopants": {"Ce": {"effective_coordination_number": 3.86, "oxygen_bond_angstrom": 2.122, "share_of_its_oxygens_on_Si": 0.5, "share_of_its_oxygens_on_Hf": 0.12}, "W": {"effective_coordination_number": 4.74, "oxygen_bond_angstrom": 1.848, "share_of_its_oxygens_on_Si": 0.1, "share_of_its_oxygens_on_Hf": 0.69}}, "Si_O_Si_bridges": 43, "oxygens_on_one_Si": 10, "O_O_bonds": 0}, "structure_from_the_learned_potentials": {"cell_angstrom": [10.5, 10.5, 30.0], "elements": "Si Si Si O O Si O Si O O O O O Si O Si O Si O O O Si O O Si O O O O O Si Si Si O Si Si O Si O O O O Si O Si O O O O O Si Si O O O Si Si O O O Si O O Si O O O O O O O O Hf O O O Hf O O O O O O O O O O O Hf Hf O O O O Hf O Hf Hf Hf Hf Hf O O O O Hf O Hf O Hf Hf O O O O Hf O O Hf O Hf Hf Hf O O Hf Hf O Hf Hf O O O O Hf O O O O O O O O O W O O O O O O Ce Ce O O O O W W O O O O O W O O O W W O O O O", "tags": "100000100111101010100010000011111100110000011010001111111110111101101000122212212212222111111221112121211212122211211122211221112212212111221221111111111111111111111111111111", "positions_angstrom": [[4.133, 6.086, 11.692], [4.351, 6.326, 8.608], [2.448, 8.462, 7.759], [2.838, 4.144, 5.919], [7.627, 9.33, 5.061], [5.653, 1.527, 7.508], [5.099, 0.768, 8.826], [7.677, 0.293, 5.755], [6.146, 0.677, 6.189], [0.515, 4.636, 13.234], [7.338, 8.078, 11.262], [3.866, 6.352, 10.126], [2.854, 5.354, 12.32], [7.079, 5.138, 5.861], [5.792, 3.321, 14.274], [1.261, 4.443, 6.168], [2.497, 3.765, 9.848], [0.442, 7.311, 6.109], [3.972, 9.509, 10.613], [1.574, 8.473, 6.375], [0.241, 3.421, 5.367], [9.214, 2.897, 5.684], [9.086, 6.126, 12.067], [8.537, 1.519, 5.025], [8.112, 7.9, 5.691], [5.745, 7.101, 8.449], [7.882, 7.853, 7.312], [10.353, 6.924, 7.56], [10.457, 3.412, 10.114], [10.073, 1.534, 12.012], [0.305, 7.237, 9.122], [9.429, 2.336, 10.725], [8.55, 7.077, 10.887], [0.816, 5.877, 9.836], [7.291, 6.694, 8.301], [4.309, 4.074, 6.597], [5.679, 9.734, 12.559], [7.186, 9.148, 12.46], [3.362, 9.729, 8.107], [4.557, 2.524, 6.91], [8.149, 4.062, 5.3], [8.451, 0.153, 7.173], [8.473, 1.536, 8.042], [9.737, 7.897, 10.148], [3.762, 0.09, 9.419], [7.405, 5.312, 7.453], [1.451, 8.364, 9.03], [3.285, 7.091, 7.673], [7.002, 2.208, 8.111], [9.685, 7.836, 5.257], [4.268, 9.102, 12.122], [9.844, 5.721, 13.452], [7.943, 6.207, 9.678], [5.532, 5.334, 11.923], [8.094, 3.066, 11.262], [9.255, 0.576, 13.025], [3.015, 2.6, 10.861], [9.07, 1.296, 9.52], [4.598, 2.638, 11.18], [4.376, 4.826, 8.032], [2.094, 4.197, 13.17], [8.651, 5.017, 14.382], [2.214, 2.818, 12.275], [1.059, 4.336, 9.391], [0.984, 4.418, 7.788], [2.744, 1.188, 10.048], [8.437, 3.154, 16.144], [9.368, 2.627, 7.282], [8.088, 10.435, 12.101], [7.318, 6.586, 5.127], [1.026, 5.926, 5.531], [5.529, 4.662, 5.672], [1.476, 10.093, 20.762], [3.822, 6.451, 23.153], [6.309, 1.204, 24.912], [3.822, 9.95, 23.155], [6.634, 2.893, 20.834], [6.351, 6.451, 22.955], [1.104, 6.447, 22.976], [5.224, 4.657, 21.303], [6.308, 4.702, 24.909], [3.51, 1.197, 24.973], [5.227, 1.155, 21.282], [8.749, 8.198, 24.975], [1.064, 4.697, 24.932], [6.309, 8.207, 24.905], [9.078, 2.944, 23.161], [5.225, 6.327, 19.407], [6.556, 10.008, 20.807], [3.959, 8.003, 19.482], [4.934, 8.487, 17.833], [10.443, 4.811, 21.275], [5.233, 8.286, 21.131], [6.351, 9.958, 22.951], [2.361, 6.448, 24.556], [9.228, 0.961, 17.564], [1.333, 6.48, 20.835], [9.4, 1.412, 19.569], [10.196, 1.195, 23.456], [9.178, 4.715, 19.61], [7.602, 9.949, 24.54], [2.34, 8.264, 20.972], [1.105, 9.949, 22.975], [6.48, 1.418, 16.621], [10.354, 6.762, 19.375], [2.36, 2.946, 24.555], [10.301, 7.033, 14.252], [10.193, 4.695, 23.458], [7.825, 8.218, 21.301], [7.602, 6.448, 24.542], [2.36, 9.948, 24.556], [9.078, 9.946, 23.159], [10.351, 9.139, 16.686], [2.816, 2.928, 19.38], [6.353, 2.947, 22.953], [1.422, 3.014, 20.889], [5.235, 2.908, 19.409], [0.042, 3.105, 19.417], [7.601, 2.945, 24.542], [3.509, 8.198, 24.972], [4.94, 4.7, 23.436], [3.92, 4.723, 19.521], [6.537, 6.362, 20.882], [1.106, 2.942, 22.973], [3.824, 2.949, 23.157], [9.176, 8.503, 15.006], [6.318, 9.77, 17.425], [2.684, 6.451, 19.233], [4.939, 8.202, 23.434], [4.941, 1.2, 23.436], [2.595, 1.259, 21.017], [1.065, 8.199, 24.933], [8.748, 4.695, 24.973], [2.287, 10.011, 16.225], [10.194, 8.198, 23.458], [7.984, 6.571, 19.419], [7.634, 8.406, 13.792], [10.323, 8.039, 21.398], [1.065, 1.2, 24.933], [8.751, 1.194, 24.974], [0.072, 1.231, 21.278], [9.079, 6.447, 23.163], [3.508, 4.699, 24.971], [8.063, 2.968, 19.314], [3.563, 10.345, 14.956], [7.85, 1.053, 20.9], [6.48, 4.906, 16.534], [9.261, 5.01, 17.578], [3.695, 1.534, 14.753], [7.717, 4.682, 21.062], [8.19, 7.043, 16.188], [4.457, 3.535, 15.905], [6.276, 3.385, 12.264], [3.833, 1.382, 17.658], [8.352, 1.417, 14.169], [0.347, 1.426, 15.742], [3.215, 9.724, 13.264], [8.152, 5.248, 16.184], [3.965, 1.362, 19.405], [4.207, 7.544, 12.398], [5.705, 0.297, 19.079], [3.848, 4.537, 17.503], [2.481, 4.758, 21.063], [10.014, 9.713, 19.662], [9.084, 8.095, 19.933], [7.636, 9.192, 19.015], [2.789, 4.087, 14.616], [10.037, 9.964, 13.867], [8.156, 1.427, 16.022], [0.639, 0.214, 16.947], [7.902, 9.914, 16.062], [1.088, 0.711, 18.631], [5.095, 9.772, 15.558], [3.273, 10.025, 19.518]]}, "structure_after_r2SCAN": {"cell_angstrom": [10.5, 10.5, 30.0], "elements": "Si Si Si O O Si O Si O O O O O Si O Si O Si O O O Si O O Si O O O O O Si Si Si O Si Si O Si O O O O Si O Si O O O O O Si Si O O O Si Si O O O Si O O Si O O O O O O O O Hf O O O Hf O O O O O O O O O O O Hf Hf O O O O Hf O Hf Hf Hf Hf Hf O O O O Hf O Hf O Hf Hf O O O O Hf O O Hf O Hf Hf Hf O O Hf Hf O Hf Hf O O O O Hf O O O O O O O O O W O O O O O O Ce Ce O O O O W W O O O O O W O O O W W O O O O", "tags": "100000100111101010100010000011111100110000011010001111111110111101101000122212212212222111111221112121211212122211211122211221112212212111221221111111111111111111111111111111", "positions_angstrom": [[4.176, 6.151, 11.689], [4.351, 6.326, 8.608], [2.448, 8.462, 7.759], [2.838, 4.144, 5.919], [7.627, 9.33, 5.061], [5.653, 1.527, 7.508], [5.102, 0.773, 8.828], [7.677, 0.293, 5.755], [6.146, 0.677, 6.189], [0.572, 4.743, 13.246], [7.381, 8.139, 11.312], [3.879, 6.383, 10.128], [2.916, 5.395, 12.318], [7.079, 5.138, 5.861], [5.863, 3.479, 14.303], [1.261, 4.443, 6.168], [2.488, 3.812, 9.861], [0.442, 7.311, 6.109], [3.985, 9.566, 10.632], [1.574, 8.473, 6.375], [0.241, 3.421, 5.367], [9.214, 2.897, 5.684], [9.149, 6.203, 12.049], [8.537, 1.519, 5.025], [8.112, 7.9, 5.691], [5.745, 7.101, 8.449], [7.882, 7.853, 7.312], [10.353, 6.924, 7.56], [10.442, 3.451, 10.077], [10.112, 1.609, 11.973], [0.3, 7.263, 9.111], [9.426, 2.381, 10.697], [8.564, 7.132, 10.876], [0.798, 5.907, 9.841], [7.291, 6.694, 8.301], [4.309, 4.074, 6.597], [5.712, 9.78, 12.575], [7.232, 9.225, 12.491], [3.362, 9.729, 8.107], [4.557, 2.524, 6.91], [8.149, 4.062, 5.3], [8.451, 0.153, 7.173], [8.473, 1.536, 8.042], [9.724, 7.954, 10.106], [3.755, 0.112, 9.412], [7.405, 5.312, 7.453], [1.458, 8.373, 9.031], [3.285, 7.091, 7.673], [7.002, 2.208, 8.111], [9.685, 7.836, 5.257], [4.294, 9.163, 12.137], [9.915, 5.848, 13.435], [7.929, 6.24, 9.698], [5.585, 5.42, 11.928], [8.103, 3.112, 11.258], [9.3, 0.69, 13.012], [3.013, 2.643, 10.857], [9.059, 1.309, 9.526], [4.596, 2.709, 11.164], [4.376, 4.826, 8.032], [2.136, 4.261, 13.168], [8.72, 5.183, 14.382], [2.232, 2.87, 12.288], [1.054, 4.374, 9.385], [0.984, 4.418, 7.788], [2.749, 1.229, 10.042], [8.634, 3.342, 16.119], [9.368, 2.627, 7.282], [8.109, 10.531, 12.133], [7.318, 6.586, 5.127], [1.026, 5.926, 5.531], [5.529, 4.662, 5.672], [1.601, 10.437, 20.738], [3.94, 6.779, 23.135], [6.427, 1.532, 24.894], [3.94, 10.278, 23.136], [6.735, 3.203, 20.812], [6.469, 6.779, 22.937], [1.222, 6.775, 22.958], [5.333, 4.966, 21.276], [6.426, 5.03, 24.891], [3.627, 1.525, 24.954], [5.347, 1.479, 21.273], [8.866, 8.526, 24.957], [1.181, 5.025, 24.914], [6.427, 8.535, 24.887], [9.196, 3.272, 23.142], [5.328, 6.652, 19.398], [6.662, 10.331, 20.788], [4.06, 8.318, 19.48], [5.017, 8.807, 17.837], [10.554, 5.132, 21.253], [5.344, 8.606, 21.123], [6.468, 10.286, 22.933], [2.478, 6.776, 24.537], [9.374, 1.194, 17.561], [1.432, 6.803, 20.799], [9.509, 1.713, 19.555], [10.314, 1.524, 23.437], [9.275, 5.001, 19.599], [7.719, 10.277, 24.522], [2.423, 8.589, 20.942], [1.223, 10.277, 22.956], [6.626, 1.66, 16.612], [10.472, 7.114, 19.32], [2.478, 3.274, 24.537], [10.371, 7.181, 14.21], [10.311, 5.023, 23.44], [7.931, 8.541, 21.288], [7.719, 6.776, 24.524], [2.478, 10.276, 24.538], [9.196, 10.274, 23.14], [10.459, 9.346, 16.715], [2.916, 3.246, 19.354], [6.471, 3.275, 22.934], [1.528, 3.348, 20.87], [5.343, 3.216, 19.371], [0.152, 3.403, 19.4], [7.719, 3.273, 24.523], [3.626, 8.526, 24.954], [5.058, 5.028, 23.418], [4.015, 5.054, 19.462], [6.641, 6.668, 20.867], [1.224, 3.27, 22.955], [3.942, 3.277, 23.138], [9.284, 8.653, 15.018], [6.42, 10.055, 17.416], [2.782, 6.778, 19.206], [5.057, 8.53, 23.416], [5.059, 1.528, 23.417], [2.718, 1.604, 21.013], [1.182, 8.527, 24.914], [8.865, 5.023, 24.955], [2.424, 10.174, 16.262], [10.312, 8.526, 23.439], [8.095, 6.868, 19.423], [7.713, 8.543, 13.847], [10.409, 8.308, 21.385], [1.183, 1.528, 24.914], [8.869, 1.522, 24.956], [0.192, 1.562, 21.264], [9.196, 6.776, 23.145], [3.625, 5.028, 24.952], [8.167, 3.263, 19.309], [3.663, 10.484, 14.946], [7.962, 1.357, 20.891], [6.599, 5.039, 16.566], [9.374, 5.228, 17.586], [3.758, 1.674, 14.738], [7.818, 4.987, 21.051], [8.298, 7.206, 16.19], [4.525, 3.732, 15.907], [6.274, 3.447, 12.251], [3.911, 1.661, 17.647], [8.443, 1.596, 14.142], [0.511, 1.59, 15.723], [3.262, 9.817, 13.279], [8.256, 5.411, 16.187], [4.064, 1.69, 19.387], [4.223, 7.605, 12.409], [5.833, 0.627, 19.055], [3.942, 4.862, 17.471], [2.587, 5.088, 21.03], [10.106, 10.036, 19.704], [9.186, 8.406, 19.916], [7.745, 9.483, 18.99], [2.839, 4.172, 14.615], [10.102, 10.107, 13.869], [8.297, 1.621, 15.999], [0.771, 0.411, 16.962], [8.033, 10.134, 16.067], [1.233, 0.947, 18.65], [5.228, 9.998, 15.544], [3.428, 10.353, 19.562]]}, "run_times": ["melt and quench of 2 cells with the learned potential PET-MAD, 64 runs (174 atoms): 2,205 to 5,605 s each on 4 vCPUs (AMD EPYC, Intel Xeon).", "r²SCAN relaxation, 128 runs (174 atoms): 479 to 16,549 s each on 16 vCPUs (AMD EPYC, Intel Xeon).", "HSE06 single point, 4 runs (174 atoms): 662 to 1,140 s each on 16 vCPUs (AMD EPYC, Intel Xeon)."]}